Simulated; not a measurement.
{"series": "A free film of ZrO2, 6 layers of cations thick, with 4 in each, at its crystal's own lattice, doped with 1 × (1 Nb for Zr and 1 N for O) in the cell", "what_changes": "the phase and its face", "about": "These values are gathered from the members' own records, and the series may have further members that aren't given here. A pair of members is compared in the methods that have both. The methods disagree on it if two put it in opposite orders, each by more than any stated margin, and it's otherwise too close to tell if one is within that margin. Signs are counted likewise. A percentage is null where the mean size is within the margin. Agreement between methods doesn't show that they're right.", "quantities": [{"quantity": "the segregation energy from the middle to the top layer, in eV for each atom of the first-named dopant", "methods_and_checks": ["Single points, in VASP unless another code is named, on r²SCAN+rVV10 structures that the learned potential PET-MAD searched, at 0 K with static nuclei. One-shot HSE06 is HSE06's energy and levels on r²SCAN+rVV10's orbitals, without self-consistency. Each member is in the lowest form that was found to keep its phase and its dopants' depth, and their sites in those needn't be alike. r²SCAN+rVV10's segregation energies, against 4 estimated from annealed surfaces (Y in ZrO2 and Al2O3, Ca in MgO and Mg in Al2O3): 143% off on average (our mark is 50%), and 3 are too large in size; 4 of 4 have the right sign. This missed our marks. Their trends across dopants, and the solution energies, are unchecked. A search with twice the effort, from another seed, found a lower form, by over 0.05 eV a cell, in 3 of 35 of the dopants' depths that keep their phase. The largest gain was 1.05 eV a cell, or 70% of their mean solution energy."], "members": [{"member": "monoclinic (P2₁/c), (-111)", "r²SCAN+rVV10": -0.445, "r²SCAN": -0.462, "PBEsol": -0.445, "LDA": -0.447, "one-shot HSE06": -0.497}, {"member": "monoclinic (P2₁/c), (001)", "note": "Its record lists doubts.", "r²SCAN+rVV10": -0.724, "r²SCAN": -0.728, "PBEsol": -0.684, "LDA": -0.695, "one-shot HSE06": -0.762}, {"member": "polar orthorhombic (Pca2₁), (001), with 2 × (OH⁻ added on the polarisation's positive face and H⁺ added on its negative one)", "note": "Its record lists doubts. Its top is the polarisation's negative face.", "r²SCAN+rVV10": -1.234, "r²SCAN": -1.264, "PBEsol": -1.121, "LDA": -1.086, "one-shot HSE06": -1.213}, {"member": "polar orthorhombic (Pca2₁), (100)", "note": "Its record lists doubts.", "r²SCAN+rVV10": -0.699, "r²SCAN": -0.686, "PBEsol": -0.668, "LDA": -0.708, "one-shot HSE06": -0.701}, {"member": "tetragonal (P4₂/nmc), (101)", "r²SCAN+rVV10": -0.237, "r²SCAN": -0.257, "PBEsol": -0.277, "LDA": -0.275, "one-shot HSE06": -0.298}], "agreement": {"margin": 0.03, "all methods": {"on_each_member's_sign": {"agree": 5, "disagree": 0}, "on_each_pair's_order": {"agree": 9, "disagree": 0, "too_close_to_tell": 1}}, "r²SCAN against r²SCAN+rVV10": {"on_each_member's_sign": {"agree": 5, "disagree": 0}, "on_each_pair's_order": {"agree": 9, "disagree": 0, "too_close_to_tell": 1}, "mean_difference": -0.0116, "mean_absolute_difference_as_percent_of_the_mean_size": 2.5, "mean_absolute_difference_in_changes_between_members_as_percent_of_their_mean_size": 4.5}, "PBEsol against r²SCAN+rVV10": {"on_each_member's_sign": {"agree": 5, "disagree": 0}, "on_each_pair's_order": {"agree": 9, "disagree": 0, "too_close_to_tell": 1}, "mean_difference": 0.0288, "mean_absolute_difference_as_percent_of_the_mean_size": 6.7, "mean_absolute_difference_in_changes_between_members_as_percent_of_their_mean_size": 15.2}, "LDA against r²SCAN+rVV10": {"on_each_member's_sign": {"agree": 5, "disagree": 0}, "on_each_pair's_order": {"agree": 9, "disagree": 0, "too_close_to_tell": 1}, "mean_difference": 0.0256, "mean_absolute_difference_as_percent_of_the_mean_size": 6.8, "mean_absolute_difference_in_changes_between_members_as_percent_of_their_mean_size": 18.0}, "one-shot HSE06 against r²SCAN+rVV10": {"on_each_member's_sign": {"agree": 5, "disagree": 0}, "on_each_pair's_order": {"agree": 9, "disagree": 0, "too_close_to_tell": 1}, "mean_difference": -0.0264, "mean_absolute_difference_as_percent_of_the_mean_size": 5.2, "mean_absolute_difference_in_changes_between_members_as_percent_of_their_mean_size": 9.4}}}, {"quantity": "the segregation energy from the middle to the second layer, in eV for each atom of the first-named dopant", "methods_and_checks": ["Single points, in VASP unless another code is named, on r²SCAN+rVV10 structures that the learned potential PET-MAD searched, at 0 K with static nuclei. One-shot HSE06 is HSE06's energy and levels on r²SCAN+rVV10's orbitals, without self-consistency. Each member is in the lowest form that was found to keep its phase and its dopants' depth, and their sites in those needn't be alike. r²SCAN+rVV10's segregation energies, against 4 estimated from annealed surfaces (Y in ZrO2 and Al2O3, Ca in MgO and Mg in Al2O3): 143% off on average (our mark is 50%), and 3 are too large in size; 4 of 4 have the right sign. This missed our marks. Their trends across dopants, and the solution energies, are unchecked. A search with twice the effort, from another seed, found a lower form, by over 0.05 eV a cell, in 3 of 35 of the dopants' depths that keep their phase. The largest gain was 1.05 eV a cell, or 70% of their mean solution energy."], "members": [{"member": "monoclinic (P2₁/c), (-111)", "r²SCAN+rVV10": -0.145, "r²SCAN": -0.149, "PBEsol": -0.154, "LDA": -0.169, "one-shot HSE06": -0.167}, {"member": "monoclinic (P2₁/c), (001)", "note": "Its record lists doubts.", "r²SCAN+rVV10": -0.161, "r²SCAN": -0.192, "PBEsol": -0.079, "LDA": -0.032, "one-shot HSE06": -0.24}, {"member": "polar orthorhombic (Pca2₁), (100)", "note": "Its record lists doubts.", "r²SCAN+rVV10": -0.164, "r²SCAN": -0.153, "PBEsol": -0.136, "LDA": -0.156, "one-shot HSE06": -0.135}, {"member": "tetragonal (P4₂/nmc), (101)", "r²SCAN+rVV10": -0.114, "r²SCAN": -0.126, "PBEsol": -0.155, "LDA": -0.151, "one-shot HSE06": -0.181}], "agreement": {"margin": 0.03, "all methods": {"on_each_member's_sign": {"agree": 4, "disagree": 0}, "on_each_pair's_order": {"agree": 0, "disagree": 4, "too_close_to_tell": 2}}, "r²SCAN against r²SCAN+rVV10": {"on_each_member's_sign": {"agree": 4, "disagree": 0}, "on_each_pair's_order": {"agree": 1, "disagree": 0, "too_close_to_tell": 5}, "mean_difference": -0.009, "mean_absolute_difference_as_percent_of_the_mean_size": 9.9, "mean_absolute_difference_in_changes_between_members_as_percent_of_their_mean_size": null}, "PBEsol against r²SCAN+rVV10": {"on_each_member's_sign": {"agree": 4, "disagree": 0}, "on_each_pair's_order": {"agree": 0, "disagree": 1, "too_close_to_tell": 5}, "mean_difference": 0.015, "mean_absolute_difference_as_percent_of_the_mean_size": 27.4, "mean_absolute_difference_in_changes_between_members_as_percent_of_their_mean_size": null}, "LDA against r²SCAN+rVV10": {"on_each_member's_sign": {"agree": 4, "disagree": 0}, "on_each_pair's_order": {"agree": 0, "disagree": 1, "too_close_to_tell": 5}, "mean_difference": 0.019, "mean_absolute_difference_as_percent_of_the_mean_size": 33.9, "mean_absolute_difference_in_changes_between_members_as_percent_of_their_mean_size": null}, "one-shot HSE06 against r²SCAN+rVV10": {"on_each_member's_sign": {"agree": 4, "disagree": 0}, "on_each_pair's_order": {"agree": 1, "disagree": 1, "too_close_to_tell": 4}, "mean_difference": -0.0348, "mean_absolute_difference_as_percent_of_the_mean_size": 33.7, "mean_absolute_difference_in_changes_between_members_as_percent_of_their_mean_size": null}}}, {"quantity": "the segregation energy from the second to the top layer, in eV for each atom of the first-named dopant", "methods_and_checks": ["Single points, in VASP unless another code is named, on r²SCAN+rVV10 structures that the learned potential PET-MAD searched, at 0 K with static nuclei. One-shot HSE06 is HSE06's energy and levels on r²SCAN+rVV10's orbitals, without self-consistency. Each member is in the lowest form that was found to keep its phase and its dopants' depth, and their sites in those needn't be alike. r²SCAN+rVV10's segregation energies, against 4 estimated from annealed surfaces (Y in ZrO2 and Al2O3, Ca in MgO and Mg in Al2O3): 143% off on average (our mark is 50%), and 3 are too large in size; 4 of 4 have the right sign. This missed our marks. Their trends across dopants, and the solution energies, are unchecked. A search with twice the effort, from another seed, found a lower form, by over 0.05 eV a cell, in 3 of 35 of the dopants' depths that keep their phase. The largest gain was 1.05 eV a cell, or 70% of their mean solution energy."], "members": [{"member": "monoclinic (P2₁/c), (-111)", "r²SCAN+rVV10": -0.3, "r²SCAN": -0.313, "PBEsol": -0.291, "LDA": -0.278, "one-shot HSE06": -0.33}, {"member": "monoclinic (P2₁/c), (001)", "note": "Its record lists doubts.", "r²SCAN+rVV10": -0.563, "r²SCAN": -0.536, "PBEsol": -0.605, "LDA": -0.663, "one-shot HSE06": -0.522}, {"member": "polar orthorhombic (Pca2₁), (100)", "note": "Its record lists doubts.", "r²SCAN+rVV10": -0.535, "r²SCAN": -0.534, "PBEsol": -0.532, "LDA": -0.552, "one-shot HSE06": -0.566}, {"member": "tetragonal (P4₂/nmc), (101)", "r²SCAN+rVV10": -0.123, "r²SCAN": -0.131, "PBEsol": -0.122, "LDA": -0.124, "one-shot HSE06": -0.117}], "agreement": {"margin": 0.03, "all methods": {"on_each_member's_sign": {"agree": 4, "disagree": 0}, "on_each_pair's_order": {"agree": 5, "disagree": 1}}, "r²SCAN against r²SCAN+rVV10": {"on_each_member's_sign": {"agree": 4, "disagree": 0}, "on_each_pair's_order": {"agree": 5, "disagree": 0, "too_close_to_tell": 1}, "mean_difference": 0.00175, "mean_absolute_difference_as_percent_of_the_mean_size": 3.2, "mean_absolute_difference_in_changes_between_members_as_percent_of_their_mean_size": 8.3}, "PBEsol against r²SCAN+rVV10": {"on_each_member's_sign": {"agree": 4, "disagree": 0}, "on_each_pair's_order": {"agree": 5, "disagree": 0, "too_close_to_tell": 1}, "mean_difference": -0.00725, "mean_absolute_difference_as_percent_of_the_mean_size": 3.6, "mean_absolute_difference_in_changes_between_members_as_percent_of_their_mean_size": 10.0}, "LDA against r²SCAN+rVV10": {"on_each_member's_sign": {"agree": 4, "disagree": 0}, "on_each_pair's_order": {"agree": 5, "disagree": 0, "too_close_to_tell": 1}, "mean_difference": -0.024, "mean_absolute_difference_as_percent_of_the_mean_size": 9.2, "mean_absolute_difference_in_changes_between_members_as_percent_of_their_mean_size": 24.6}, "one-shot HSE06 against r²SCAN+rVV10": {"on_each_member's_sign": {"agree": 4, "disagree": 0}, "on_each_pair's_order": {"agree": 5, "disagree": 0, "too_close_to_tell": 1}, "mean_difference": -0.0035, "mean_absolute_difference_as_percent_of_the_mean_size": 7.1, "mean_absolute_difference_in_changes_between_members_as_percent_of_their_mean_size": 16.2}}}, {"quantity": "the solution energy in the middle, against the dopants' and the host's own compounds, in eV for each atom of the first-named dopant", "methods_and_checks": ["Single points, in VASP unless another code is named, on r²SCAN+rVV10 structures that the learned potential PET-MAD searched, at 0 K with static nuclei. One-shot HSE06 is HSE06's energy and levels on r²SCAN+rVV10's orbitals, without self-consistency. Each member is in the lowest form that was found to keep its phase and its dopants' depth, and their sites in those needn't be alike. r²SCAN+rVV10's segregation energies, against 4 estimated from annealed surfaces (Y in ZrO2 and Al2O3, Ca in MgO and Mg in Al2O3): 143% off on average (our mark is 50%), and 3 are too large in size; 4 of 4 have the right sign. This missed our marks. Their trends across dopants, and the solution energies, are unchecked. A search with twice the effort, from another seed, found a lower form, by over 0.05 eV a cell, in 3 of 35 of the dopants' depths that keep their phase. The largest gain was 1.05 eV a cell, or 70% of their mean solution energy."], "members": [{"member": "monoclinic (P2₁/c), (-111)", "r²SCAN+rVV10": 0.553, "r²SCAN": 0.532, "PBEsol": 0.556, "LDA": 0.599, "one-shot HSE06": 0.582}, {"member": "monoclinic (P2₁/c), (001)", "note": "Its record lists doubts.", "r²SCAN+rVV10": 0.544, "r²SCAN": 0.52, "PBEsol": 0.558, "LDA": 0.614, "one-shot HSE06": 0.563}, {"member": "polar orthorhombic (Pca2₁), (001), with 2 × (OH⁻ added on the polarisation's positive face and H⁺ added on its negative one)", "note": "Its record lists doubts. Its top is the polarisation's negative face.", "r²SCAN+rVV10": 0.519, "r²SCAN": 0.489, "PBEsol": 0.534, "LDA": 0.592, "one-shot HSE06": 0.526}, {"member": "polar orthorhombic (Pca2₁), (100)", "note": "Its record lists doubts.", "r²SCAN+rVV10": 0.531, "r²SCAN": 0.486, "PBEsol": 0.566, "LDA": 0.66, "one-shot HSE06": 0.509}, {"member": "tetragonal (P4₂/nmc), (101)", "r²SCAN+rVV10": 0.583, "r²SCAN": 0.547, "PBEsol": 0.618, "LDA": 0.705, "one-shot HSE06": 0.594}], "agreement": {"margin": 0.03, "all methods": {"on_each_member's_sign": {"agree": 5, "disagree": 0}, "on_each_pair's_order": {"agree": 2, "disagree": 2, "too_close_to_tell": 6}}, "r²SCAN against r²SCAN+rVV10": {"on_each_member's_sign": {"agree": 5, "disagree": 0}, "on_each_pair's_order": {"agree": 3, "disagree": 0, "too_close_to_tell": 7}, "mean_difference": -0.0312, "mean_absolute_difference_as_percent_of_the_mean_size": 5.7, "mean_absolute_difference_in_changes_between_members_as_percent_of_their_mean_size": null}, "PBEsol against r²SCAN+rVV10": {"on_each_member's_sign": {"agree": 5, "disagree": 0}, "on_each_pair's_order": {"agree": 3, "disagree": 0, "too_close_to_tell": 7}, "mean_difference": 0.0204, "mean_absolute_difference_as_percent_of_the_mean_size": 3.7, "mean_absolute_difference_in_changes_between_members_as_percent_of_their_mean_size": null}, "LDA against r²SCAN+rVV10": {"on_each_member's_sign": {"agree": 5, "disagree": 0}, "on_each_pair's_order": {"agree": 3, "disagree": 0, "too_close_to_tell": 7}, "mean_difference": 0.088, "mean_absolute_difference_as_percent_of_the_mean_size": 16.1, "mean_absolute_difference_in_changes_between_members_as_percent_of_their_mean_size": null}, "one-shot HSE06 against r²SCAN+rVV10": {"on_each_member's_sign": {"agree": 5, "disagree": 0}, "on_each_pair's_order": {"agree": 4, "disagree": 0, "too_close_to_tell": 6}, "mean_difference": 0.0088, "mean_absolute_difference_as_percent_of_the_mean_size": 3.2, "mean_absolute_difference_in_changes_between_members_as_percent_of_their_mean_size": null}}}, {"quantity": "the solution energy in the top layer, against the dopants' and the host's own compounds, in eV for each atom of the first-named dopant", "methods_and_checks": ["Single points, in VASP unless another code is named, on r²SCAN+rVV10 structures that the learned potential PET-MAD searched, at 0 K with static nuclei. One-shot HSE06 is HSE06's energy and levels on r²SCAN+rVV10's orbitals, without self-consistency. Each member is in the lowest form that was found to keep its phase and its dopants' depth, and their sites in those needn't be alike. r²SCAN+rVV10's segregation energies, against 4 estimated from annealed surfaces (Y in ZrO2 and Al2O3, Ca in MgO and Mg in Al2O3): 143% off on average (our mark is 50%), and 3 are too large in size; 4 of 4 have the right sign. This missed our marks. Their trends across dopants, and the solution energies, are unchecked. A search with twice the effort, from another seed, found a lower form, by over 0.05 eV a cell, in 3 of 35 of the dopants' depths that keep their phase. The largest gain was 1.05 eV a cell, or 70% of their mean solution energy."], "members": [{"member": "monoclinic (P2₁/c), (-111)", "r²SCAN+rVV10": 0.109, "r²SCAN": 0.07, "PBEsol": 0.111, "LDA": 0.152, "one-shot HSE06": 0.084}, {"member": "monoclinic (P2₁/c), (001)", "note": "Its record lists doubts.", "r²SCAN+rVV10": -0.18, "r²SCAN": -0.208, "PBEsol": -0.126, "LDA": -0.081, "one-shot HSE06": -0.199}, {"member": "polar orthorhombic (Pca2₁), (001), with 2 × (OH⁻ added on the polarisation's positive face and H⁺ added on its negative one)", "note": "Its record lists doubts. Its top is the polarisation's negative face.", "r²SCAN+rVV10": -0.714, "r²SCAN": -0.774, "PBEsol": -0.587, "LDA": -0.494, "one-shot HSE06": -0.687}, {"member": "polar orthorhombic (Pca2₁), (100)", "note": "Its record lists doubts.", "r²SCAN+rVV10": -0.168, "r²SCAN": -0.2, "PBEsol": -0.102, "LDA": -0.047, "one-shot HSE06": -0.192}, {"member": "tetragonal (P4₂/nmc), (101)", "r²SCAN+rVV10": 0.346, "PBEsol": 0.341, "LDA": 0.43, "one-shot HSE06": 0.296}]}, {"quantity": "the change in the top's vacuum level over the bottom's, with the dopants in the top layer, in eV", "methods_and_checks": [{"for": ["monoclinic (P2₁/c), (-111)", "monoclinic (P2₁/c), (001)", "polar orthorhombic (Pca2₁), (100)", "tetragonal (P4₂/nmc), (101)"], "about": "Single points, in VASP unless another code is named, on r²SCAN+rVV10 structures that the learned potential PET-MAD searched, at 0 K with static nuclei. One-shot HSE06 is HSE06's energy and levels on r²SCAN+rVV10's orbitals, without self-consistency. Each member is in the lowest form that was found to keep its phase and its dopants' depth, and their sites in those needn't be alike. It hasn't been checked against measurements. A search with twice the effort, from another seed, found a lower form, by over 0.05 eV a cell, in 3 of 35 of the dopants' depths that keep their phase. The largest gain was 1.05 eV a cell, or 70% of their mean solution energy. A doped film often has several nearly tied forms, and which is lowest can change the vacuum's step by 1 eV, or as much as its whole size."}, {"for": ["polar orthorhombic (Pca2₁), (001), with 2 × (OH⁻ added on the polarisation's positive face and H⁺ added on its negative one)"], "about": "Single points, in VASP unless another code is named, on r²SCAN+rVV10 structures that the learned potential PET-MAD searched, at 0 K with static nuclei. One-shot HSE06 is HSE06's energy and levels on r²SCAN+rVV10's orbitals, without self-consistency. Each member is in the lowest form that was found to keep its phase and its dopants' depth, and their sites in those needn't be alike. It hasn't been checked against measurements. A search with twice the effort, from another seed, found a lower form, by over 0.05 eV a cell, in 3 of 35 of the dopants' depths that keep their phase. The largest gain was 1.05 eV a cell, or 70% of their mean solution energy. With hydrogen on the faces, the levels depend on which of several nearly tied arrangements is lowest. In 33 of our first 94 watered films with several forms, those within 0.1 eV of each other differed by over 0.5 eV in the vacuum's step, and by up to 1.9 eV, or 30% of an ionisation energy. A doped film often has several nearly tied forms, and which is lowest can change the vacuum's step by 1 eV, or as much as its whole size."}], "members": [{"member": "monoclinic (P2₁/c), (-111)", "r²SCAN+rVV10": -0.15, "r²SCAN": -0.15, "PBEsol": -0.13, "LDA": -0.13}, {"member": "monoclinic (P2₁/c), (001)", "note": "Its record lists doubts. "}, {"member": "polar orthorhombic (Pca2₁), (001), with 2 × (OH⁻ added on the polarisation's positive face and H⁺ added on its negative one)", "note": "Its record lists doubts. Its top is the polarisation's negative face.", "r²SCAN+rVV10": 1.07, "r²SCAN": 1.07, "PBEsol": 1.05, "LDA": 1.07}, {"member": "polar orthorhombic (Pca2₁), (100)", "note": "Its record lists doubts.", "r²SCAN+rVV10": -0.21, "r²SCAN": -0.21, "PBEsol": -0.19, "LDA": -0.2}, {"member": "tetragonal (P4₂/nmc), (101)", "r²SCAN+rVV10": -0.11, "r²SCAN": -0.11, "PBEsol": -0.1, "LDA": -0.1}]}]}